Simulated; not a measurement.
{"formula": "BiVO4", "space_group": "I4_1/a", "property": "core-level binding energy in X-ray photoemission", "of": {"line": "Bi 4f7/2"}, "method": {"name": "HSE06 without the valence electrons' spin–orbit coupling, with a core electron taken out of one atom in a supercell of 72 atoms, and the valence electrons relaxed (ΔSCF)", "program": "dft", "known_error": "In our tests without moments, this calculation in HSE06 put 15 measured lines of elements past Ti too low by 0.4 to 2.8 eV, so only differences between one element's crystals should be set against measurements."}, "notes": ["The hole leaves the supercell charged. The DFT code adds 0.33 eV for its periodic images, with the electrons' permittivity of 5.8 to 6.8 that it gives in r²SCAN.", "Counted from the valence band's top, an energy tells as much of that top as of the atom's charge, and a spectrum that is counted from the Fermi level would lie higher.", "The energies are the calculation's own, with no measured line to set their scale. In the supercell, the DFT code's search for a lower state of the electrons was off. Satellites, vibrations and surfaces are left out.", "The remaining notes are on the crystal's structure and ground state.", "With spin–orbit coupling a gap in r²SCAN is usually too narrow, so it needn't be nearer the real one than the gap without."], "values": {"binding_energy_from_the_valence_band_top_eV": 155.57, "counted_from": "the valence band's top"}, "structure": {"origin_choice": 2, "cell": {"a": 5.121, "c": 11.621}, "sites": [["Bi", "4a", 0, 0.25, 0.125], ["V", "4b", 0, 0.25, 0.625], ["O", "16f", 0.1391, 0.0011, 0.7037]], "relaxed_in": "r²SCAN", "starting_structure": "a calculated one from the Materials Project"}, "ground_state": {"method": "r²SCAN", "program": "dft", "energy_above_hull_meV_per_atom": 0, "magnetic_order": "none"}, "notes_on_the_results": {"notes": ["The same calculation in plain r²SCAN gives 157.23 eV. Part of that difference is the core's own, and alike in all of the element's crystals.", "The energies include +0.09 eV, by which a finer search of the k-points moves their zero in the ground state's own functional.", "The remaining notes are on the crystal's structure and ground state.", "The crystal's relaxation began in space group C2/c with 12 atoms in the primitive cell, and ended within 0.03 Å of the higher symmetry of space group I4_1/a.", "Without spin–orbit coupling, a wide gap in r²SCAN of an oxide of Bi is typically within about 10% of the measured edge of absorption."]}, "run_times": {"this_property": ["HSE06 single point (12 atoms, 36 k-points): 14 s on 16 vCPUs (AMD EPYC).", "r²SCAN DFPT permittivity and Born charges with their ground state (12 atoms, 128 k-points, 128-point k-mesh for the density and further k-points of its own for the field's response): 19 s on 16 vCPUs (AMD EPYC).", "pydefect, image-charge correction: 2 s on 4 vCPUs (AMD EPYC).", "HSE06 ΔSCF core-level binding energy from a ground state and a spin-polarised core-hole run (72 atoms, 6 k-points): 16 min on 32 vCPUs (AMD EPYC).", "r²SCAN single point (12 atoms, 36 k-points): 7 s on 4 vCPUs (AMD EPYC).", "r²SCAN ΔSCF core-level binding energy from a ground state and a spin-polarised core-hole run (72 atoms, 6 k-points): 73 s on 16 vCPUs (AMD EPYC).", "Together these used 8.8 vCPU-hours."]}}